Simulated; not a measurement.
{"formula": "MnCoIrSn", "space_group": "F-43m", "property": "orbital make-up of the electronic states", "method": {"name": "r²SCAN, with Löwdin's projections of the states", "program": "our DFT code", "known_error": "In our tests on 61 crystals, our DFT code and VASP agreed within 0.05 eV on a centre and 1 point on a share nine times in ten, but another choice of orbitals often changes a share by 10 to 60% of itself, and typically moves a centre by 0.1 eV, or by 0.3 for an early metal's d and 0.7 for a metal's p."}, "notes": ["Our DFT code projects the states on free atoms' orbitals, made orthogonal by Löwdin's method, and our own script averages over energy, so counts and shares are approximate.", "A shell's centre is the mean energy of the middle 80% of its filled states, over all its element's atoms, and its marks are the means around their 10% and 90% points. Its count includes its share of the bonds, so a formally empty shell has one too.", "Energies are from the Fermi level, and states are counted down to −12 eV, or −17 for Sn 5s and Sn 5p. A shell may have gaps between its marks, so its centre is a mean and needn't be a level. Weight in a distant band can pull a mark far out, and the centre too.", "Densities of states are of both spins, and are converged to about 5%, except beside narrow peaks and in dips. Those at the Fermi level are averaged over about 0.1 eV, so beside a steep edge they take in its tail.", "The rest of the states lies in shells that aren't named, such as most elements' outer s, or in no orbital, as between the atoms. Most metals' empty p shells aren't projected on, so their neighbours' counts and shares take in part of that weight.", "These states are calculated without spin–orbit coupling, which would split Ir 5d and Sn 5p.", "The remaining notes are on the crystal's structure and ground state.", "r²SCAN puts the magnetic metals Cr, Fe and Co too low in energy beside many of their compounds, so one that has been made can seem unstable, most of all where that element is among its competing phases.", "r²SCAN can give a metal moments that are too large, or that the real one lacks, and can choose the wrong order."], "values": {"filled_shells": {"Mn 3d": {"electrons_per_atom": 5.6, "centre_eV": -2.6, "lower_mark_eV": -4.6, "upper_mark_eV": -0.9}, "Co 3d": {"electrons_per_atom": 7.9, "centre_eV": -1.89, "lower_mark_eV": -3.9, "upper_mark_eV": -0.8}, "Ir 5d": {"electrons_per_atom": 8.3, "centre_eV": -3.05, "lower_mark_eV": -5.2, "upper_mark_eV": -1.1}, "Sn 5s": {"electrons_per_atom": 1.4, "centre_eV": -8.92, "lower_mark_eV": -10.4, "upper_mark_eV": -4.2}, "Sn 5p": {"electrons_per_atom": 3.1, "centre_eV": -4.44, "lower_mark_eV": -6.6, "upper_mark_eV": -1.3}}, "states_at_the_fermi_level_per_eV_per_atom": 0.29, "mean_states_per_eV_per_atom_in_ranges_from_the_fermi_level": {"−1.5 to 0 eV": 1.11, "−0.3 to 0 eV": 0.34, "0 to 0.3 eV": 0.25, "0 to 1.5 eV": 0.19}, "shares_at_the_fermi_level_percent": {"Ir 5d": 29, "Mn 3d": 20, "Co 3d": 20, "Sn 5p": 14, "Sn 5s": 2, "the rest": 14}, "states_at_the_fermi_level_per_eV_per_atom_of_its_element": {"Mn 3d": 0.24, "Co 3d": 0.23, "Ir 5d": 0.34, "Sn 5s": 0.022, "Sn 5p": 0.17}}, "structure": {"cell": {"a": 6.164}, "sites": [["Mn", "4a", 0, 0, 0], ["Co", "4c", 0.25, 0.25, 0.25], ["Ir", "4d", 0.75, 0.75, 0.75], ["Sn", "4b", 0.5, 0.5, 0.5]], "relaxed_in": "r²SCAN", "starting_structure": "a calculated one from the Open Quantum Materials Database"}, "ground_state": {"method": "r²SCAN", "program": "our DFT code", "energy_above_hull_meV_per_atom": 6, "magnetic_order": "ferromagnetic"}, "notes_on_the_results": {"notes": ["Within 1.5 eV of the Fermi level the density of states, per eV and atom and averaged over about 0.1 eV, is highest (2.62) at −1.20 eV. It stays above half of that from −1.38 to −0.78 eV. Within 1.5 eV of the Fermi level it is lowest (0.15) at +1.25 eV."]}, "run_times": {"this_property": ["Our DFT code, r²SCAN single point with density of states (4 atoms, 10×10×10 k-mesh, 18×18×18 k-mesh for the density of states, spin-polarised): 60 s on 4 vCPUs (Intel Xeon)."]}}